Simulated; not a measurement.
{"material": "amorphous SiO₂/largely crystalline HfO₂ with an oxide layer of 50% Al and 50% Ta", "family": "dipole layers between amorphous silica and largely crystalline hafnia", "design": {"dopant": "Ta", "codopant": "Al", "share": 50}, "added_cations_1e14_per_cm2": {"Al": 3.63, "Ta": 3.63}, "method": "Learned potentials made this structure. NEP89 quenched the two films, and PET-MAD relaxed them, and then, with every mass set to 25 u, melted the middle of the stack at 5000 K, held it at 3200 K for 4.5 ps, cooled it to 1400 K in 9 ps and then to 100 K, and relaxed it. r²SCAN at 500 eV (PAW, Γ point, dipole correction) then relaxed it for up to 12 steps, towards 0.12 eV/Å. Atoms tagged 0 stayed where the potentials put them, and those tagged 2 moved as one body. The undoped stacks' and crystalline oxides' values were calculated beforehand in the DFT code, with the same PAW files. A threshold shift is the vacuum step of a blank, which is the same stack with a layer of HfO₂, less this stack's.", "check_against_measurements": "This method missed its check: for six elements, differences between mean shifts were 0.32 V off, where 0.25 was allowed and predicting no change gives 0.44. That supports a large change's direction, and not its size. The other quantities are unchecked. Measured with Al alone, in other stacks: +40 mV for each 10¹⁴/cm² (Suarez-Segovia et al., IEEE Electron Device Letters), and +0.12 V for 0.56 nm of its oxide (Zheng et al., IEEE Transactions on Electron Devices, 2022).", "limits": "There is no silicon channel, gate metal or fixed charge, and the layer was put at the interface by hand. The potentials have no explicit long-range electrostatics. PET-MAD's energies favour large dipoles more than r²SCAN's do, so it probably exaggerates differences between layers. The slab's free faces can set its gap. The melt's height is fixed by an assumed volume for each oxide, which the added thickness mostly repeats.", "note": "This is one small glass. Its step scatters from glass to glass by 0.6 to 1.2 V, depending on the layer, so only the mean of many is a prediction. A state's shares are as the DFT code divides it among the atoms, and another division would give other shares.", "zero_of_the_shifts": "The blank only adds HfO₂ to HfO₂, which should shift nothing, yet its vacuum step lies 0.26 ± 0.05 V from that of the stack with no layer, for an unknown cause. So the zero of these shifts is unsure by about that much, and those from the blank were mostly more negative than the measured ones.", "threshold_shift_of_all_cells_V": {"mean": 0.101, "standard_error": 0.066, "cells": 125, "mean_from_the_stack_with_no_layer": 0.368}, "left_out_of_the_mean_because": "the gap was under 0.2 eV", "r2SCAN": {"vacuum_step_hafnia_less_silica_eV": -3.994, "slab_gap_eV": 0.025, "highest_filled_state_shares": {"O": 0.96, "Si": 0.04, "Hf": 0.0, "Al": 0.0, "Ta": 0.0}, "lowest_empty_state_shares": {"O": 0.34, "Si": 0.0, "Hf": 0.11, "Al": 0.0, "Ta": 0.54}, "threshold_shift_V": 2.501, "largest_force_left_eV_per_angstrom": 0.099, "dopants": {"Al": {"effective_coordination_number": 4.4, "oxygen_bond_angstrom": 1.822, "share_of_its_oxygens_on_Si": 0.33, "share_of_its_oxygens_on_Hf": 0.5}, "Ta": {"effective_coordination_number": 4.79, "oxygen_bond_angstrom": 1.94, "share_of_its_oxygens_on_Si": 0.37, "share_of_its_oxygens_on_Hf": 0.37}}, "Si_O_Si_bridges": 41, "oxygens_on_one_Si": 14, "O_O_bonds": 0}, "structure_from_the_learned_potentials": {"cell_angstrom": [10.5, 10.5, 29.0], "elements": "O Si Si O O Si Si O O Si O O Si O O O O O Si O O O O O O O O O Si O O Si O O O Si Si O O O Si O O O Si O O Si O O Si Si Si O Si O O O O Si O O Si Si Si O Si Si O O O O Hf Hf O Hf Hf O O O Hf Hf O O O O O O O O O O Hf O O O Hf Hf Hf O O O O O O Hf O Hf O O O O O O O O O Hf Hf Hf O O O Hf O O O Hf O O Hf Hf Hf O O Hf O O Hf O O Hf O Hf Al Al O Ta O Ta O O O O O O Al O O Ta O O O Al O Ta O O", "tags": "100010111110100100110000101010101110111100001000010111000110101000100110121112112212122212122221121221112221121211222221211111121211212222111122111111111111111111111111", "positions_angstrom": [[0.17, 10.472, 10.02], [2.773, 7.508, 5.991], [5.548, 6.995, 6.795], [3.584, 1.217, 7.736], [3.866, 3.821, 11.551], [3.217, 6.475, 8.501], [9.754, 5.258, 10.47], [4.334, 1.068, 14.837], [5.017, 0.302, 9.939], [5.557, 9.918, 11.205], [7.902, 2.378, 9.481], [2.497, 7.604, 7.59], [5.39, 0.18, 15.604], [8.548, 8.969, 5.833], [0.393, 4.509, 6.569], [1.512, 8.828, 11.659], [6.854, 7.806, 7.307], [10.115, 5.268, 8.932], [3.572, 0.599, 9.241], [4.862, 4.319, 14.335], [9.142, 8.653, 8.403], [6.147, 5.694, 6.033], [2.276, 0.732, 5.603], [8.913, 0.657, 7.37], [3.234, 1.503, 12.672], [10.33, 0.14, 5.226], [2.671, 9.352, 14.248], [8.212, 4.478, 7.277], [0.274, 9.924, 11.581], [4.796, 1.503, 5.453], [9.65, 3.689, 10.724], [2.027, 4.667, 6.523], [3.024, 6.997, 10.063], [2.21, 6.994, 19.873], [2.824, 1.765, 10.091], [0.05, 9.358, 8.823], [7.245, 5.288, 11.918], [6.79, 0.302, 11.898], [6.64, 8.7, 10.837], [10.323, 3.998, 13.448], [6.69, 4.342, 6.734], [7.545, 0.778, 5.109], [4.416, 7.71, 5.839], [2.776, 3.269, 6.113], [7.848, 9.826, 11.033], [5.593, 3.934, 7.876], [2.401, 5.958, 5.555], [9.656, 5.201, 7.385], [9.346, 6.672, 6.774], [9.076, 1.713, 12.063], [8.824, 0.057, 5.838], [2.904, 2.541, 11.475], [2.136, 8.372, 10.21], [0.763, 8.04, 9.431], [1.202, 10.078, 5.931], [2.55, 5.073, 8.011], [4.798, 6.534, 8.155], [0.493, 5.714, 11.42], [1.401, 3.101, 11.878], [6.364, 1.635, 5.866], [8.362, 5.97, 10.959], [6.475, 1.238, 7.449], [8.392, 2.728, 11.007], [3.366, 1.736, 6.22], [7.773, 1.135, 8.432], [0.888, 9.844, 7.521], [0.965, 4.622, 12.528], [8.456, 7.984, 7.099], [6.737, 3.186, 5.621], [5.72, 5.759, 11.742], [7.911, 10.463, 9.555], [1.851, 8.677, 5.337], [6.288, 0.334, 18.66], [4.555, 2.134, 23.465], [1.482, 1.935, 18.547], [6.396, 5.239, 18.312], [1.1, 8.585, 19.816], [2.804, 0.986, 23.889], [10.041, 2.04, 16.893], [8.209, 0.724, 18.083], [2.802, 10.052, 22.361], [6.307, 10.05, 22.36], [1.046, 4.927, 18.302], [4.554, 3.387, 21.883], [6.31, 6.36, 16.37], [6.307, 8.677, 23.83], [9.805, 8.676, 23.841], [8.066, 8.639, 21.878], [2.259, 0.675, 16.306], [2.802, 6.238, 23.89], [6.589, 9.803, 20.266], [4.555, 0.662, 22.074], [9.802, 4.796, 22.366], [8.054, 5.915, 22.07], [6.306, 0.985, 23.888], [6.318, 3.908, 16.544], [8.07, 8.395, 19.709], [4.554, 7.385, 23.462], [3.067, 5.854, 18.636], [1.046, 8.639, 21.878], [8.057, 3.389, 21.881], [9.684, 9.778, 20.145], [7.765, 6.464, 19.12], [6.673, 2.121, 19.666], [1.054, 0.666, 22.072], [2.801, 4.798, 22.368], [4.553, 5.912, 22.075], [0.96, 3.459, 19.769], [2.893, 4.258, 20.135], [6.306, 3.427, 23.836], [2.68, 3.298, 16.231], [8.057, 0.666, 22.069], [4.255, 6.937, 13.679], [9.741, 4.65, 20.203], [1.053, 3.387, 21.886], [2.8, 8.678, 23.829], [6.304, 6.237, 23.888], [8.057, 2.132, 23.463], [6.304, 4.799, 22.365], [4.771, 2.976, 19.894], [4.556, 8.637, 21.878], [4.505, 4.108, 18.187], [2.566, 9.962, 20.13], [8.018, 2.403, 16.7], [6.841, 8.798, 18.038], [4.898, 10.246, 17.154], [8.293, 3.466, 15.085], [8.056, 7.385, 23.461], [8.199, 3.873, 18.295], [9.8, 3.424, 23.839], [10.143, 0.768, 18.625], [2.915, 10.407, 18.104], [1.051, 7.386, 23.462], [4.362, 1.235, 19.02], [9.801, 6.233, 23.89], [9.805, 10.047, 22.363], [9.804, 0.982, 23.891], [1.052, 5.913, 22.074], [5.194, 8.023, 17.081], [3.531, 5.888, 16.545], [3.332, 8.434, 17.721], [9.612, 5.683, 18.371], [2.804, 3.427, 23.841], [1.054, 2.132, 23.468], [4.19, 8.637, 13.693], [8.182, 3.168, 20.047], [0.992, 1.935, 14.591], [2.477, 0.67, 14.191], [2.308, 5.237, 13.175], [7.589, 5.186, 15.305], [0.755, 0.49, 12.724], [2.853, 9.655, 9.496], [6.251, 4.476, 20.204], [9.231, 9.36, 11.76], [9.744, 2.192, 19.975], [8.973, 5.791, 16.412], [1.269, 2.16, 16.364], [0.907, 9.771, 18.144], [4.991, 6.65, 18.678], [4.224, 4.241, 16.136], [6.717, 1.019, 15.99], [5.383, 9.105, 15.065], [9.956, 7.525, 19.01], [0.024, 2.219, 12.98], [4.426, 9.388, 12.178], [4.21, 5.276, 12.82], [7.276, 3.675, 11.759], [7.578, 5.715, 13.53]]}, "structure_after_r2SCAN": {"cell_angstrom": [10.5, 10.5, 29.0], "elements": "O Si Si O O Si Si O O Si O O Si O O O O O Si O O O O O O O O O Si O O Si O O O Si Si O O O Si O O O Si O O Si O O Si Si Si O Si O O O O Si O O Si Si Si O Si Si O O O O Hf Hf O Hf Hf O O O Hf Hf O O O O O O O O O O Hf O O O Hf Hf Hf O O O O O O Hf O Hf O O O O O O O O O Hf Hf Hf O O O Hf O O O Hf O O Hf Hf Hf O O Hf O O Hf O O Hf O Hf Al Al O Ta O Ta O O O O O O Al O O Ta O O O Al O Ta O O", "tags": "100010111110100100110000101010101110111100001000010111000110101000100110121112112212122212122221121221112221121211222221211111121211212222111122111111111111111111111111", "positions_angstrom": [[0.124, 10.466, 10.019], [2.773, 7.508, 5.991], [5.548, 6.995, 6.795], [3.584, 1.217, 7.736], [3.658, 3.818, 11.47], [3.217, 6.475, 8.501], [9.678, 5.307, 10.451], [3.946, 1.098, 14.885], [4.961, 0.393, 9.958], [5.464, 9.935, 11.175], [7.889, 2.411, 9.417], [2.497, 7.604, 7.59], [4.905, 0.05, 15.559], [8.548, 8.969, 5.833], [0.393, 4.509, 6.569], [1.464, 8.825, 11.648], [6.854, 7.806, 7.307], [10.115, 5.268, 8.932], [3.522, 0.618, 9.228], [4.848, 4.451, 14.222], [9.142, 8.653, 8.403], [6.147, 5.694, 6.033], [2.276, 0.732, 5.603], [8.913, 0.657, 7.37], [3.015, 1.546, 12.696], [10.33, 0.14, 5.226], [2.391, 9.363, 14.174], [8.212, 4.478, 7.277], [0.183, 9.868, 11.542], [4.796, 1.503, 5.453], [9.514, 3.756, 10.767], [2.027, 4.667, 6.523], [3.001, 6.981, 10.084], [1.578, 6.745, 19.701], [2.665, 1.718, 10.083], [0.05, 9.358, 8.823], [7.078, 5.334, 11.752], [6.7, 0.242, 11.94], [6.525, 8.71, 10.775], [10.129, 4.012, 13.466], [6.69, 4.342, 6.734], [7.545, 0.778, 5.109], [4.416, 7.71, 5.839], [2.776, 3.269, 6.113], [7.752, 9.806, 11.026], [5.593, 3.934, 7.876], [2.401, 5.958, 5.555], [9.656, 5.201, 7.385], [9.346, 6.672, 6.774], [8.858, 1.752, 12.029], [8.824, 0.057, 5.838], [2.696, 2.526, 11.446], [2.13, 8.372, 10.202], [0.754, 8.037, 9.436], [1.202, 10.078, 5.931], [2.55, 5.073, 8.011], [4.798, 6.534, 8.155], [0.392, 5.73, 11.467], [1.194, 3.089, 11.864], [6.364, 1.635, 5.866], [8.261, 6.026, 10.886], [6.475, 1.238, 7.449], [8.252, 2.783, 10.945], [3.366, 1.736, 6.22], [7.773, 1.135, 8.432], [0.888, 9.844, 7.521], [0.804, 4.606, 12.57], [8.456, 7.984, 7.099], [6.737, 3.186, 5.621], [5.548, 5.81, 11.59], [7.886, 10.492, 9.586], [1.851, 8.677, 5.337], [5.782, 0.164, 18.451], [3.998, 1.891, 23.282], [0.979, 1.803, 18.378], [5.889, 5.083, 18.136], [0.546, 8.38, 19.619], [2.246, 0.743, 23.706], [9.56, 1.906, 16.763], [7.746, 0.533, 17.991], [2.244, 9.809, 22.179], [5.75, 9.807, 22.177], [0.489, 4.742, 18.087], [3.997, 3.144, 21.7], [5.745, 6.173, 16.235], [5.749, 8.434, 23.647], [9.247, 8.433, 23.658], [7.508, 8.396, 21.696], [1.811, 0.581, 16.222], [2.245, 5.995, 23.707], [6.036, 9.614, 20.081], [3.997, 0.42, 21.891], [9.245, 4.554, 22.183], [7.497, 5.672, 21.887], [5.748, 0.742, 23.705], [5.82, 3.699, 16.45], [7.529, 8.225, 19.489], [3.997, 7.142, 23.279], [2.558, 5.756, 18.405], [0.489, 8.396, 21.696], [7.499, 3.146, 21.698], [9.174, 9.581, 19.999], [7.244, 6.285, 19.01], [6.131, 1.941, 19.468], [0.496, 0.423, 21.89], [2.244, 4.555, 22.185], [3.996, 5.669, 21.892], [0.429, 3.33, 19.58], [2.351, 4.086, 19.968], [5.748, 3.184, 23.653], [2.222, 3.247, 16.085], [7.499, 0.423, 21.887], [3.928, 6.964, 13.467], [9.214, 4.489, 20.043], [0.496, 3.145, 21.703], [2.243, 8.435, 23.647], [5.747, 5.994, 23.706], [7.499, 1.89, 23.281], [5.747, 4.556, 22.182], [4.213, 2.829, 19.675], [3.998, 8.394, 21.696], [3.962, 4.006, 18.002], [2.01, 9.756, 19.987], [7.558, 2.276, 16.571], [6.306, 8.602, 17.852], [4.32, 9.993, 17.035], [7.722, 3.256, 14.881], [7.498, 7.142, 23.278], [7.701, 3.68, 18.177], [9.243, 3.182, 23.657], [9.64, 0.604, 18.485], [2.399, 10.217, 17.972], [0.494, 7.143, 23.28], [3.832, 1.061, 18.859], [9.244, 5.99, 23.708], [9.247, 9.804, 22.181], [9.247, 0.739, 23.708], [0.494, 5.67, 21.892], [4.618, 7.798, 16.913], [3.071, 5.845, 16.36], [2.752, 8.186, 17.649], [9.074, 5.517, 18.184], [2.247, 3.184, 23.658], [0.496, 1.889, 23.285], [3.866, 8.654, 13.524], [7.64, 2.95, 19.874], [0.588, 1.874, 14.55], [2.111, 0.67, 14.122], [2.185, 5.076, 13.27], [6.98, 4.972, 15.066], [0.57, 0.485, 12.665], [2.853, 9.642, 9.49], [5.717, 4.275, 20.035], [9.143, 9.31, 11.738], [9.229, 2.024, 19.832], [8.296, 5.534, 16.318], [0.835, 2.081, 16.325], [0.397, 9.613, 17.975], [4.482, 6.495, 18.559], [3.79, 4.16, 15.926], [6.201, 0.819, 16.139], [5.001, 9.038, 14.928], [9.405, 7.39, 18.74], [-0.225, 2.252, 12.935], [4.264, 9.44, 12.081], [4.053, 5.292, 12.661], [7.083, 3.725, 11.607], [7.334, 5.684, 13.395]]}, "run_times": ["melt and quench of 2 cells with the learned potential PET-MAD, 64 runs (168 atoms): 2,241 to 5,120 s each on 4 vCPUs (AMD EPYC, Intel Xeon).", "r²SCAN relaxation, 128 runs (168 atoms): 85 to 1,260 s each on 16 vCPUs (AMD EPYC, Intel Xeon).", "HSE06 single point, 3 runs (168 atoms): 426 to 1,190 s each on 16 vCPUs (AMD EPYC, Intel Xeon)."]}